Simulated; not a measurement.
{"formula": "BeGaF5", "space_group": "C2/c", "property": "relaxed structure and formation energy", "method": {"name": "r²SCAN", "program": "dft", "known_error": "On oxides and halides in our tests, it missed measured formation enthalpies by 0.07 eV per atom and volumes by 1% on average. Its competing phases and elements may have used any of our builds. Put on one zero, their energies agreed within 0.13 meV per atom in nine of ten, but about one magnetic run in fifty ended in another state."}, "notes": ["A learned potential took the relaxation's first steps, and DFT finished it. No distortion of lower symmetry was looked for, except any that an order of spins or orbitals brings, so the crystal may be unstable against one.", "The hull is built from a list of measured and predicted phases of these elements, in the same method. Most of those were relaxed by a learned potential and then loosely by DFT, which in a few left the potential's cell as it was.", "A label such as F1 counts that element's sites, in the structure's order.", "The formation energy is relative to hcp Be, α-Ga and F₂ molecules.", "Our list of phases has no other structure of this formula, so none was compared.", "The gap of a halide in r²SCAN is typically 25 to 35% too narrow, by our tests."], "structure": {"cell": {"a": 6.665, "b": 7.93, "c": 7.082, "beta": 116.17}, "sites": [["Be", "4e", 0, 0.3317, 0.25], ["Ga", "4a", 0, 0, 0], ["F", "4e", 0, 0.9181, 0.25], ["F", "8f", 0.0815, 0.2164, 0.12], ["F", "8f", 0.1946, 0.4436, 0.401]], "relaxed_in": "r²SCAN", "before_relaxation": {"source": "a calculated one, made by putting other elements into a structure from the Materials Project or the Crystallography Open Database and relaxing it with the learned potential PET-OMat", "space_group": "C2/c", "cell": {"a": 6.898, "b": 8.075, "c": 7.232, "beta": 117.39}, "sites": [["Be", "4e", 0, 0.3334, 0.25], ["Ga", "4a", 0, 0, 0], ["F", "4e", 0, 0.9195, 0.25], ["F", "8f", 0.071, 0.2194, 0.1148], ["F", "8f", 0.1951, 0.4479, 0.3929]]}}, "values": {"formation_energy_eV_per_atom": -3.149, "energy_above_hull_meV_per_atom": 10, "cohesive_energy_eV_per_atom": 4.73, "band_gap_eV": 7.4, "gap_is_direct": true, "least_direct_gap_eV": 7.4, "density_g_per_cm3": 3.43, "volume_Å3_per_atom": 12.0, "magnetic_order": "none", "dimensions_of_bonding": 3, "is_polar": false, "nearest_neighbours_Å": {"Be–F": 1.55, "Ga–F": 1.89}, "neighbours": {"Be": "4 F at 1.55 Å [BeF₄ tetrahedron]", "Ga": "6 F at 1.89 Å [GaF₆ octahedron]", "F1": "2 Ga at 1.89 Å (140° apart)", "F2": "1 Be at 1.55 Å and 1 Ga at 1.89 Å", "F3": "1 Be at 1.55 Å and 1 Ga at 1.89 Å"}, "shortest_distances_of_other_pairs_Å": {"Be–Ga": 3.17, "Ga–Ga": 3.54, "Be–Be": 3.86}, "lowest_mixture_of_other_formulas": [{"formula": "GaF3", "space_group": "R-3c", "share_of_atoms": 0.571, "formation_energy_eV_per_atom": -2.903, "structure_is_from": "the Materials Project"}, {"formula": "BeF2", "space_group": "P3_121", "share_of_atoms": 0.429, "formation_energy_eV_per_atom": -3.503, "structure_is_from": "the Materials Project"}], "energy_above_that_mixture_meV_per_atom": 10}, "notes_on_the_results": {"notes": ["Through its 4 F, Be shares corners with 4 Ga. Through its 6 F, Ga shares corners with 4 Be and 2 Ga (Ga–F–Ga 140°).", "No moments survive from a start with parallel spins.", "The band gap is direct, at Γ."]}, "run_times": {"relaxation_and_ground_state": ["The learned potential PET-MAD, first guess at the structure, which DFT may not use (14 atoms): 13 s on 4 vCPUs (Intel Xeon).", "r²SCAN single point, 2 runs (14 atoms): 9 s (63 k-points, spin-polarised) and 13 s (245 k-points) on 4 vCPUs (AMD EPYC).", "r²SCAN relaxation (14 atoms, 63 k-points, 6 steps): 6 s on 16 vCPUs (Intel Xeon).", "r²SCAN single point with band energies (14 atoms, 63 k-points, bands at 135 k-points): 9 s on 16 vCPUs (Intel Xeon).", "r²SCAN single point with band energies (14 atoms, 63 k-points, bands at 5 k-points): 7 s on 4 vCPUs (Intel Xeon).", "Together these used 6.8 vCPU-minutes."]}}